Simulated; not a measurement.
{"material": "amorphous Al₅₄Si₂₈Ti₁₈ oxide", "family": "silicate glasses and oxynitrides", "design": {"base": "Al", "second": "Si", "second_percent": 28, "third": "Ti", "third_percent": 18, "fourth": null, "fourth_percent": 0, "nitrogen": 0}, "nominal_atomic_percent": {"Al": 19.78, "O": 63.37, "Si": 10.26, "Ti": 6.59}, "method": "One cell of this glass, which learned potentials quenched from the melt and DFT then relaxed. One cell's values scatter about the glass's. Springs kept the hot anions from pairing. So fast a quench leaves more disorder than a real glass has, and the composition may really crystallise or unmix. VASP then calculated the cells in r²SCAN+rVV10 at one k-point, without spin. A cell counts as relaxed if no force is over 0.15 eV/Å. A learned potential proposes how the ions follow a strain or a field, and directions in which it slides are pinned. That can leave one cell's modulus a fifth too high. The moduli are Voigt's averages, an upper bound. Neighbours are counted within 1.32 times the cation's usual distance to its three nearest anions, and their means are over the cations. The mean bond length averages each kind of bond's median. The formation energy is from the elements' crystals and molecules, whose runs had their own cutoff and k-meshes, with no correction. The electrons' responses are plain r²SCAN's. The spectrum is of independent electrons on a finer mesh, with the empty bands raised by HSE06's shift. Tauc's line is fitted where α is 30,000 to 200,000 per cm, and no gap is given where it ends well below the cells' lowest transitions. The index is at 633 nm, from ε∞ in a finite field, with that spectrum's dispersion.", "check_against_measurements": {"summary": "Against measurements on dense films and bulk glasses of oxides and oxynitrides, this method's mean error, and its root-mean-square error in a change, were: density 1% low and 5% (45 cases); Young's modulus 18% low and 21% (29 cases); index 1% high and 3% (34 cases); dielectric constant κ 3% low and 37% (76 cases); Tauc gap 13% low and 23% (31 cases, and 1 with no value). Over amorphous materials of all sorts, they were 1% high and 2% for 50 bond lengths, and 1% high and 13% for 53 coordination numbers. No formation energy or thermal conductivity was compared.", "properties": {"density": {"bar": "met", "least_change_taken_as_resolved": "12%"}, "Young's modulus": {"bar": "missed, with an error in a change of 21% (23% among films), against a bar of 11% and 64% for predicting no change", "least_change_taken_as_resolved": "26%"}, "refractive index": {"bar": "missed, with an error in a change of 4.1% among films, against a bar of 3.5% and 19% for predicting no change", "least_change_taken_as_resolved": "7%"}, "dielectric constant κ": {"bar": "missed, with an error in a change of 37% (45% among films), against a bar of 15% and 90% for predicting no change", "least_change_taken_as_resolved": "57%"}, "Tauc gap": {"bar": "missed, with an error in a change of 23%, against a bar of 9% and 39% for predicting no change", "least_change_taken_as_resolved": "26%"}, "mean bond length": {"bar": "missed, with an error in a change of 2.7% among films, against a bar of 2% and 22% for predicting no change", "least_change_taken_as_resolved": "4%"}, "mean coordination number": {"bar": "missed, with an error in a change of 13% (15% among films), against a bar of 10% and 69% for predicting no change", "least_change_taken_as_resolved": "17%"}}}, "atoms_in_the_cell": {"Al": 20, "O": 64, "Si": 10, "Ti": 7}, "density_g_per_cm3": 2.981, "youngs_modulus_gpa": 94.104, "mean_coordination": 4.405, "mean_bond_length_angstrom": 1.773, "formation_energy_ev_per_atom": -3.134, "static_dielectric_constant": 10.736, "refractive_index": 1.743, "tauc_gap_ev": 4.322, "bulk_modulus_gpa": 68.831, "shear_modulus_gpa": 36.987, "electronic_dielectric_constant": 2.96, "hse06_gap_between_levels_at_gamma_ev": 4.501, "failures": [], "structure_from_the_learned_potential": {"cubic_cell_side_angstrom": 10.685, "positions_angstrom": {"Al": [[0.129, 10.256, 3.27], [10.195, 4.593, 1.933], [0.857, 4.182, 9.685], [4.136, 1.595, 9.548], [7.588, 1.206, 6.095], [9.108, 7.311, 3.295], [9.006, 5.179, 9.501], [6.581, 1.088, 2.91], [0.844, 8.663, 9.406], [0.98, 2.067, 2.797], [9.014, 1.772, 1.306], [7.282, 4.094, 2.756], [3.513, 4.668, 9.187], [0.811, 5.191, 7.114], [2.831, 4.747, 1.63], [3.898, 7.957, 1.951], [8.457, 2.325, 8.837], [6.236, 3.617, 8.148], [2.89, 0.288, 6.741], [4.729, 1.251, 4.886]], "O": [[8.862, 8.925, 0.618], [1.338, 0.481, 2.133], [7.06, 10.412, 7.038], [6.514, 7.675, 0.156], [9.427, 0.25, 2.117], [9.463, 9.028, 3.369], [8.671, 6.46, 4.702], [10.486, 9.506, 8.252], [5.157, 8.948, 8.231], [3.897, 8.133, 4.56], [7.659, 7.837, 2.47], [10.074, 4.598, 0.133], [1.182, 5.028, 2.195], [8.989, 4.357, 3.291], [6.221, 7.15, 5.687], [2.51, 2.834, 2.604], [3.237, 0.276, 4.813], [9.884, 1.765, 7.911], [7.799, 9.269, 9.048], [4.676, 3.282, 9.1], [4.854, 1.491, 2.913], [5.553, 4.501, 6.842], [4.703, 0.475, 6.696], [7.496, 2.405, 2.164], [8.739, 2.553, 5.515], [0.97, 2.396, 9.721], [8.718, 1.588, 10.339], [3.636, 1.403, 0.579], [2.448, 8.171, 8.671], [3.39, 9.496, 2.68], [3.804, 6.998, 6.84], [8.594, 6.826, 9.591], [9.165, 0.094, 6.005], [6.515, 1.036, 4.693], [6.542, 4.122, 4.341], [10.366, 2.761, 1.895], [2.398, 4.503, 10.584], [7.13, 5.382, 1.592], [10.367, 4.831, 8.424], [5.257, 7.071, 2.402], [1.263, 1.053, 6.765], [4.313, 2.881, 5.214], [2.12, 4.539, 8.114], [1.268, 9.257, 4.169], [4.436, 3.872, 1.603], [1.306, 10.243, 10.132], [5.545, 0.648, 9.209], [0.255, 1.252, 4.211], [2.862, 0.876, 8.507], [10.006, 6.493, 2.096], [1.146, 6.87, 6.732], [4.388, 6.178, 9.455], [0.66, 7.137, 10.243], [0.043, 4.352, 5.727], [3.769, 8.783, 0.319], [6.992, 10.27, 2.222], [7.718, 3.989, 9.158], [8.074, 5.235, 6.64], [8.498, 7.889, 6.799], [7.149, 2.192, 7.562], [2.859, 6.586, 1.641], [1.171, 8.713, 1.574], [4.348, 5.514, 4.76], [2.507, 9.256, 6.383]], "Si": [[6.61, 6.899, 1.629], [7.742, 6.699, 6.029], [8.424, 9.54, 2.08], [4.617, 6.959, 5.43], [3.914, 2.368, 1.895], [5.658, 10.463, 7.875], [7.967, 8.151, 10.185], [2.85, 9.421, 4.318], [2.403, 7.79, 7.056], [5.197, 4.21, 5.293]], "Ti": [[0.98, 6.903, 1.296], [10.318, 1.486, 5.979], [9.017, 4.385, 5.209], [2.277, 10.072, 1.07], [4.256, 7.933, 9.435], [0.884, 0.976, 8.771], [8.77, 9.467, 7.523]]}}, "structure_relaxed_by_dft": {"cubic_cell_side_angstrom": 10.668, "positions_angstrom": {"Al": [[0.115, 10.262, 3.292], [10.177, 4.588, 1.932], [0.853, 4.175, 9.672], [4.133, 1.575, 9.537], [7.574, 1.203, 6.082], [9.105, 7.299, 3.292], [8.991, 5.175, 9.481], [6.57, 1.078, 2.901], [0.84, 8.654, 9.4], [0.976, 2.072, 2.796], [8.993, 1.769, 1.311], [7.269, 4.089, 2.754], [3.507, 4.647, 9.177], [0.809, 5.154, 7.095], [2.831, 4.729, 1.638], [3.889, 7.946, 1.93], [8.434, 2.316, 8.83], [6.222, 3.612, 8.147], [2.878, 0.289, 6.728], [4.723, 1.245, 4.879]], "O": [[8.862, 8.911, 0.609], [1.327, 0.48, 2.137], [7.053, 10.39, 7.013], [6.508, 7.673, 0.154], [9.404, 0.254, 2.124], [9.453, 9.014, 3.368], [8.654, 6.442, 4.691], [10.483, 9.515, 8.242], [5.151, 8.913, 8.198], [3.897, 8.133, 4.553], [7.656, 7.827, 2.467], [10.059, 4.603, 0.135], [1.184, 5.019, 2.213], [8.976, 4.353, 3.288], [6.216, 7.148, 5.686], [2.51, 2.832, 2.598], [3.222, 0.286, 4.804], [9.861, 1.778, 7.898], [7.789, 9.276, 9.026], [4.666, 3.259, 9.09], [4.844, 1.481, 2.912], [5.544, 4.504, 6.841], [4.694, 0.466, 6.683], [7.482, 2.402, 2.165], [8.694, 2.554, 5.496], [0.955, 2.388, 9.723], [8.687, 1.578, 10.33], [3.619, 1.386, 0.582], [2.431, 8.156, 8.654], [3.389, 9.487, 2.669], [3.79, 6.986, 6.833], [8.575, 6.822, 9.546], [9.165, 0.122, 5.995], [6.505, 1.028, 4.68], [6.541, 4.131, 4.344], [10.347, 2.758, 1.886], [2.391, 4.487, 10.574], [7.121, 5.374, 1.587], [10.348, 4.813, 8.406], [5.251, 7.074, 2.404], [1.26, 1.069, 6.761], [4.309, 2.876, 5.21], [2.117, 4.515, 8.103], [1.261, 9.242, 4.152], [4.441, 3.861, 1.599], [1.31, 10.227, 10.124], [5.538, 0.624, 9.205], [0.252, 1.27, 4.212], [2.86, 0.862, 8.495], [9.99, 6.484, 2.084], [1.133, 6.836, 6.708], [4.382, 6.154, 9.439], [0.645, 7.121, 10.215], [0.044, 4.275, 5.727], [3.76, 8.77, 0.3], [6.973, 10.245, 2.205], [7.703, 3.982, 9.149], [8.074, 5.229, 6.639], [8.51, 7.89, 6.783], [7.133, 2.185, 7.556], [2.864, 6.566, 1.62], [1.2, 8.684, 1.55], [4.344, 5.512, 4.746], [2.485, 9.243, 6.371]], "Si": [[6.601, 6.894, 1.624], [7.739, 6.699, 6.024], [8.408, 9.516, 2.076], [4.612, 6.956, 5.423], [3.911, 2.357, 1.892], [5.654, 10.431, 7.86], [7.957, 8.148, 10.156], [2.844, 9.412, 4.308], [2.381, 7.773, 7.038], [5.189, 4.209, 5.29]], "Ti": [[0.982, 6.88, 1.285], [10.306, 1.539, 5.985], [8.991, 4.371, 5.203], [2.283, 10.072, 1.071], [4.237, 7.909, 9.401], [0.885, 0.975, 8.76], [8.771, 9.476, 7.505]]}}, "run_times": ["melt and quench on the learned potential PET-MAD-S 1.6 (with VASP's single points, to correct its pressure), 6 runs (101 atoms): 6,722 to 8,870 s each on 4 vCPUs (AMD EPYC).", "r²SCAN+rVV10 relaxation in VASP, 6 runs (101 atoms): 322 to 899 s each on 16 vCPUs (AMD EPYC, Intel Xeon).", "r²SCAN response to a field in VASP, 4 runs (101 atoms): 637 to 1,458 s each on 16 vCPUs (AMD EPYC, Intel Xeon).", "r²SCAN+rVV10 force constants in VASP, 4 runs (101 atoms): 481 to 877 s each on 16 vCPUs (AMD EPYC, Intel Xeon).", "r²SCAN+rVV10 elastic constants in VASP, 5 runs (101 atoms): 694 to 1,197 s each on 16 vCPUs (AMD EPYC, Intel Xeon).", "HSE06 levels in VASP, 4 runs (101 atoms): 113 to 153 s each on 16 vCPUs (AMD EPYC, Intel Xeon).", "r²SCAN optical spectrum in VASP, 4 runs (101 atoms): 529 to 898 s each on 16 vCPUs (AMD EPYC).", "r²SCAN+rVV10 elastic constants in VASP, with no result: 1,127 s on 16 vCPUs (AMD EPYC)."]}